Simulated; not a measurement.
{"formula": "K2TlGaI4", "space_group": "P2/m", "property": "orbital make-up of the electronic states", "method": {"name": "r²SCAN+rVV10, with Löwdin's projections of the states", "program": "our DFT code", "known_error": "In our tests on 61 crystals, our DFT code and VASP agreed within 0.05 eV on a centre and 1 point on a share nine times in ten, but another choice of orbitals often changes a share by 10 to 60% of itself, and typically moves a centre by 0.1 eV, or by 0.3 for an early metal's d and 0.7 for a metal's p."}, "notes": ["Our DFT code projects the states on free atoms' orbitals, made orthogonal by Löwdin's method, and our own script averages over energy, so counts and shares are approximate.", "A shell's centre is the mean energy of the middle 80% of its filled states, over all its element's atoms, and its marks are the means around their 10% and 90% points. Its count includes its share of the bonds, so a formally empty shell has one too.", "Energies are from the valence-band top, and states are counted down to −17 eV. A shell may have gaps between its marks, so its centre is a mean and needn't be a level. Weight in a distant band can pull a mark far out, and the centre too.", "The shares of the highest filled and the lowest empty state are means over any states that are degenerate with them. Those within 0.3 eV can differ, since a flatter band nearby can outweigh that state.", "The rest of the states lies in shells that aren't named, such as most elements' outer s, or in no orbital, as between the atoms. Most metals' empty p shells aren't projected on, so their neighbours' counts and shares take in part of that weight.", "These states are calculated without spin–orbit coupling, which would split I 5p and Tl 6p.", "The remaining notes are on the crystal's structure and ground state.", "Without spin–orbit coupling, the gap in r²SCAN+rVV10 of a halide of Tl or Pb is typically about 10% too narrow.", "With spin–orbit coupling a gap in r²SCAN+rVV10 is usually too narrow, so it needn't be nearer the real one than the gap without."], "structure": {"cell": {"a": 8.463, "b": 4.861, "c": 8.442, "beta": 109.31}, "sites": [["K", "1a", 0, 0, 0], ["K", "1f", 0, 0.5, 0.5], ["Tl", "1e", 0.5, 0.5, 0], ["Ga", "1g", 0.5, 0, 0.5], ["I", "2m", 0.2546, 0, 0.7422], ["I", "2n", 0.261, 0.5, 0.2625]], "relaxed_in": "r²SCAN+rVV10", "starting_structure": "a calculated one from the Alexandria database"}, "values": {"filled_shells": {"K 3p": {"electrons_per_atom": 6.0, "centre_eV": -13.01, "lower_mark_eV": -13.1, "upper_mark_eV": -12.8}, "Tl 6s": {"electrons_per_atom": 2.0, "centre_eV": -3.76, "lower_mark_eV": -4.6, "upper_mark_eV": -0.3}, "Tl 6p": {"electrons_per_atom": 1.0, "centre_eV": null, "lower_mark_eV": null, "upper_mark_eV": -1.3}, "Ga 4s": {"electrons_per_atom": 2.0, "centre_eV": -3.11, "lower_mark_eV": -4.3, "upper_mark_eV": -0.1}, "Ga 4p": {"electrons_per_atom": 1.0, "centre_eV": null, "lower_mark_eV": null, "upper_mark_eV": -1.4}, "I 5p": {"electrons_per_atom": 5.5, "centre_eV": -1.36, "lower_mark_eV": -2.6, "upper_mark_eV": -0.5}}, "shares_within_0.3_eV_of_the_valence_band_top_percent": {"I 5p": 70, "Ga 4s": 19, "Tl 6s": 9, "the rest": 2}, "shares_within_0.3_eV_of_the_conduction_band_bottom_percent": {"Ga 4p": 49, "Tl 6p": 24, "I 5p": 3, "the rest": 24}, "shares_of_the_highest_filled_state_percent": {"I 5p": 70, "Ga 4s": 21, "Tl 6s": 7, "the rest": 2}, "shares_of_the_lowest_empty_state_percent": {"Ga 4p": 43, "Tl 6p": 25, "the rest": 32}}, "ground_state": {"method": "r²SCAN+rVV10", "program": "our DFT code", "energy_above_hull_meV_per_atom": 68, "magnetic_order": "none"}, "notes_on_the_results": {"notes": ["Part of Tl 6p lies far down, among the s bands, which pull its lower mark down to −11.5 eV, and can pull its centre too, which comes out at −3.23 eV, so neither is given as a value.", "Part of Ga 4p lies far down, among the s bands, which pull its lower mark down to −11.5 eV, and can pull its centre too, which comes out at −2.89 eV, so neither is given as a value.", "The highest energy at which K 3p holds most of the states is −12.85 eV, and the next band begins 1.00 eV above that."]}, "run_times": {"this_property": ["Our DFT code, r²SCAN+rVV10 single point with density of states (8 atoms, 80 k-points, 588-point k-mesh for the density of states): 23 s on 16 vCPUs (Intel Xeon)."]}}